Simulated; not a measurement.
{"formula": "K4P2Se6·4H2O", "space_group": "Cmce", "property": "elastic stiffness", "method": {"name": "r²SCAN, from the stresses under strains of about 1% with the atoms relaxed, at 0 K", "program": "dft", "known_error": "In our tests of r²SCAN on semiconductors and insulators without moments, the bulk modulus was typically 6% from the measured one (167 crystals), and the shear modulus 4%, mostly too high (57)."}, "notes": ["The constants are the independent ones, in Voigt's notation, with x along a and y in the plane of a and b.", "The first three moduli are a polycrystal's, as Hill's means of Reuss's and Voigt's bounds, and they give the sound speeds and the Debye temperature. The hydrostatic bulk modulus is a single crystal's, in the limit of zero pressure. The minimum conductivity is Cahill's estimate of what vibrations alone would carry in the same solid fully disordered, at high temperature, and isn't the crystal's.", "An elastically stable crystal can still have unstable vibrations.", "The remaining notes are on the crystal's structure and ground state.", "The gap in r²SCAN is typically 20 to 30% too narrow, by our tests."], "values": {"bulk_modulus_GPa": 19.9, "shear_modulus_GPa": 7.9, "young_modulus_GPa": 21.0, "poisson_ratio": 0.32, "elastically_stable": true, "elastic_constants_GPa": {"C11": 32.6, "C12": 12.2, "C13": 21.8, "C22": 33.2, "C23": 7.7, "C33": 32.1, "C44": 5.1, "C55": 15.1, "C66": 5.5}, "density_g_per_cm3": 2.85, "hydrostatic_bulk_modulus_GPa": 19.6, "bulk_modulus_bounds_GPa": [19.6, 20.1], "shear_modulus_bounds_GPa": [7.0, 8.9], "universal_anisotropy_index": 1.4, "bulk_over_shear_modulus": 2.51, "young_moduli_along_x_y_z_GPa": [16.2, 28.6, 17.5], "linear_compressibilities_along_x_y_z_per_TPa": [9.35, 22.2, 19.5], "longitudinal_sound_speed_km_per_s": 3.27, "transverse_sound_speed_km_per_s": 1.67, "mean_sound_speed_km_per_s": 1.87, "debye_temperature_K": 210, "minimum_lattice_thermal_conductivity_W_per_m_K": 0.52}, "structure": {"cell": {"a": 11.804, "b": 12.677, "c": 11.904}, "sites": [["K", "8e", 0.25, 0.1599, 0.25], ["K", "8f", 0, 0.0345, 0.6399], ["H", "16g", 0.1113, 0.1874, 0.477], ["H", "16g", 0.2059, 0.1059, 0.4966], ["P", "8f", 0, 0.0833, 0.9634], ["O", "16g", 0.1371, 0.1182, 0.452], ["Se", "8f", 0, 0.1892, 0.1089], ["Se", "16g", 0.1542, 0.0953, 0.8617]], "relaxed_in": "r²SCAN", "starting_structure": "a calculated one from the Materials Project"}, "ground_state": {"method": "r²SCAN", "program": "dft", "energy_above_hull_meV_per_atom": 0, "magnetic_order": "none"}, "run_times": {"this_property": ["r²SCAN relaxation in a fixed cell for the elastic constants, 7 runs (48 atoms, 32 k-points): from 40 s (4 steps) to 1.9 min (6 steps) on 16 vCPUs, summing to 6.7 min."]}}